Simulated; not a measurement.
{"formula": "YSc2Ag", "space_group": "P4mm", "property": "Bader charges", "method": {"name": "r²SCAN, with Bader's analysis of the density", "program": "our DFT code", "known_error": "In our tests on over 100 crystals, our DFT code's and VASP's mean charges of an element differed by 0.01 e in the median, and by about 0.3 e at most, in perchlorates, where our DFT code's match a calculation with all the electrons."}, "notes": ["A Bader charge is not an oxidation state: in a salt it's usually smaller, and in an alloy it also counts how the atoms share the space.", "Our own script averages the atoms' charges, and gives any maximum of the density on a bond between two like atoms of a non-metal or metalloid to those atoms.", "Electrons between the atoms, as in an electride, count as an atom's unless the density has a maximum there.", "The remaining notes are on the crystal's structure and ground state.", "r²SCAN can give a metal moments that are too large, or that the real one lacks, and can choose the wrong order."], "caution": "Some of these results are doubtful; see the notes after them.", "structure": {"cell": {"a": 3.467, "c": 8.205}, "sites": [["Y", "1a", 0, 0, 0], ["Sc", "1a", 0, 0, 0.4374], ["Sc", "1b", 0.5, 0.5, 0.7004], ["Ag", "1b", 0.5, 0.5, 0.2453]], "relaxed_in": "r²SCAN", "starting_structure": "a calculated one from the Alexandria database"}, "values": {"mean_charges_e": {"Y": 0.92, "Sc": null, "Ag": -1.77}, "mean_basin_volumes_Å3": {"Y": 22.9, "Sc": 20.7, "Ag": 31.0}, "electrons_outside_the_atoms_per_formula_unit": null}, "ground_state": {"method": "r²SCAN", "program": "our DFT code", "energy_above_hull_meV_per_atom": 63, "magnetic_order": "ferromagnetic"}, "notes_on_the_results": {"notes": ["The density has maxima away from the nuclei, whose 0.37 electrons per formula unit belong to no atom.", "Some are so faint that a small change of the density could remove them. Sc has +0.61 e with them and about +0.47 without, so its charge is not settled.", "The basins leave out 3% of the cell, where the density is under 0.001 electrons per bohr³ or belongs to no atom."]}, "run_times": {"this_property": ["Our DFT code, r²SCAN single point with Bader charges (4 atoms, 2,312 k-points, spin-polarised): 2.3 min on 4 vCPUs (Intel Xeon)."]}}